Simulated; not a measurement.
{"formula": "C10H8CdN6S2", "space_group": "Cmce", "property": "relaxed structure and formation energy", "method": {"name": "r²SCAN+rVV10", "program": "dft", "known_error": "On molecular and organic crystals with hydrogen in our tests, none with a Hubbard U, it put 14 formation energies 0.1 eV per atom below their measured enthalpies, and made volumes 5% too small, on average. Its competing phases and elements may have used one too. Put on one zero, their energies agreed within 0.13 meV per atom in nine of ten, but about one magnetic run in fifty ended in another state."}, "notes": ["The hull is built from a list of measured and predicted phases of these elements, in the same method. Most of those were relaxed by a learned potential and then loosely by DFT, which in a few left the potential's cell as it was.", "The formation energy leaves out zero-point energy, which matters with so much hydrogen.", "An organic compound can lie far above the hull and still keep, since its bonds change only over high barriers.", "The groups are judged by their atoms' distances, and leave out bonds to metals.", "A label such as C1 counts that element's sites, in the structure's order.", "The formation energy is relative to hcp Cd, graphite, N₂ molecules, H₂ molecules and orthorhombic S₈.", "Our list of phases has no other structure of this formula, so none was compared.", "The gap in r²SCAN+rVV10 is typically 20 to 30% too narrow, by our tests."], "structure": {"cell": {"a": 9.979, "b": 14.988, "c": 8.576}, "sites": [["Cd", "4a", 0, 0, 0], ["C", "8e", 0.25, 0.0363, 0.25], ["C", "8e", 0.25, 0.2147, 0.25], ["C", "8f", 0, 0.1217, 0.6983], ["C", "16g", 0.1719, 0.1665, 0.1468], ["N", "8f", 0, 0.1167, 0.8363], ["N", "16g", 0.1687, 0.0772, 0.1501], ["H", "8e", 0.25, 0.2868, 0.25], ["H", "8e", 0.25, 0.4639, 0.25], ["H", "16g", 0.1102, 0.1991, 0.0596], ["S", "8f", 0, 0.1307, 0.5114]], "relaxed_in": "r²SCAN+rVV10", "before_relaxation": {"source": "a measured one from the Crystallography Open Database", "space_group": "Cmce", "cell": {"a": 10.001, "b": 15.668, "c": 8.67}, "sites": [["Cd", "4a", 0, 0, 0], ["C", "8e", 0.25, 0.0352, 0.25], ["C", "8e", 0.25, 0.2044, 0.25], ["C", "8f", 0, 0.1215, 0.7042], ["C", "16g", 0.1729, 0.1591, 0.1481], ["N", "8f", 0, 0.1088, 0.8353], ["N", "16g", 0.1684, 0.0736, 0.1506], ["H", "8e", 0.25, 0.2637, 0.25], ["H", "8e", 0.25, 0.4758, 0.25], ["H", "16g", 0.1224, 0.1885, 0.0753], ["S", "8f", 0, 0.1411, 0.5233]]}}, "values": {"formation_energy_eV_per_atom": 0.019, "energy_above_hull_meV_per_atom": 245, "cohesive_energy_eV_per_atom": 4.87, "band_gap_eV": 2.28, "gap_is_direct": false, "least_direct_gap_eV": 2.35, "density_g_per_cm3": 2.01, "volume_Å3_per_atom": 11.88, "magnetic_order": "none", "covalent_groups_of_non_metals_per_formula_unit": {"C4H4N2": 2, "CNS": 2}, "dimensions_of_bonding": 2, "is_polar": false, "nearest_neighbours_Å": {"C–H": 1.08, "C–N": 1.19, "C–S": 1.61, "Cd–N": 2.24}, "neighbours": {"Cd": "6 N (2 at 2.24 and 4 at 2.41 Å) [CdN₆ octahedron]", "C1": "1 H at 1.08 Å and 2 N at 1.33 Å (N–C–N 125°)", "C2": "1 H at 1.08 Å and 2 C at 1.38 Å (C–C–C 117°)", "C3": "1 N at 1.19 Å and 1 S at 1.61 Å (N–C–S 179°)", "C4": "1 H at 1.09 Å, 1 N at 1.34 Å and 1 C at 1.38 Å (N–C–C 122°)", "N1": "1 C at 1.19 Å and 1 Cd at 2.24 Å (C–N–Cd 132°)", "N2": "2 C at 1.33 and 1.34 Å (117° apart) and 1 Cd at 2.41 Å", "H1, H2 and H3": "1 C at 1.08 to 1.09 Å", "S": "1 C at 1.61 Å"}, "lowest_mixture_of_other_formulas": [{"formula": "C3H6N6", "space_group": "P2_1/c", "share_of_atoms": 0.494, "formation_energy_eV_per_atom": -0.23}, {"formula": "C", "share_of_atoms": 0.272}, {"formula": "(NH4)2S5", "space_group": "P2_1/c", "share_of_atoms": 0.093, "formation_energy_eV_per_atom": -0.3, "structure_is_from": "the Materials Project"}, {"formula": "CdS", "space_group": "P6_3mc", "share_of_atoms": 0.074, "formation_energy_eV_per_atom": -0.786, "structure_is_from": "the Materials Project"}, {"formula": "(NH4)2S", "space_group": "Fm-3m", "share_of_atoms": 0.068, "formation_energy_eV_per_atom": -0.377, "structure_is_from": "OQMD"}], "energy_above_that_mixture_meV_per_atom": 245}, "measured": ["Measured at an unlisted temperature: a = 10.001 Å, b = 15.668 Å and c = 8.670 Å (Jess et al., Dalton transactions, 2012; COD 7017726). The relaxed volume is 5.6% smaller. In the measured cell, the relaxed fractional coordinates put every atom but H within 0.20 Å of its measured place, and every H within 0.37 Å. A measured place of H is often rough, above all where it was found with X-rays, which hardly see H and put it too near the atom that it is bonded to. One C atom's nearest N in the measured crystal lies at 1.15 Å, and in the relaxed one those two lie 1.19 Å apart. Either the calculation or the measurement may be at fault, since published coordinates are often much less sure than the cell."], "notes_on_the_results": {"notes": ["DFT reaches this structure both by itself and after a learned potential has taken the relaxation's first steps. No distortion of lower symmetry was looked for, except any that an order of spins or orbitals brings, so the crystal may be unstable against one.", "Its volume ends 6% smaller than in the measured structure from which it began. The calculation leaves out thermal and zero-point expansion.", "The strongest bonds, judged by their lengths, form layers, and the shortest contact between those is H–H at 2.65 Å. Between atoms other than H it is C–C at 3.53 Å.", "No moments survive from a start with parallel spins.", "The band gap is indirect, from a point near k = (0.1, 0, 0.4) to Γ. At their nearest, the two edges' k-points lie 0.30 Å⁻¹ apart. The least direct gap lies at a point near k = (0, 0, 0.2). Here k is in the reciprocal axes of the conventional cell."]}, "run_times": {"relaxation_and_ground_state": ["The learned potential PET-MAD, first guess at the structure, which DFT may not use (54 atoms): 28 s on 4 vCPUs (AMD EPYC).", "r²SCAN+rVV10 single point, 2 runs (54 atoms, 16 k-points, spin-polarised): 13 to 16 s each on 16 vCPUs (AMD EPYC).", "r²SCAN+rVV10 relaxation, 4 runs (54 atoms): from 15 s (16 k-points, 4 steps) to 30 s (72 k-points, 2 steps) on 16 vCPUs (AMD EPYC), summing to 90 s.", "r²SCAN+rVV10 single point with band energies, 3 runs (54 atoms, 16 k-points): from 13 s (bands at 14 k-points) to 21 s (bands at 59 k-points) on 16 vCPUs (AMD EPYC), summing to 52 s.", "Together these used 47 vCPU-minutes."]}}